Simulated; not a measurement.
{"formula": "FeAl3Si2", "space_group": "Pbcn", "property": "Raman spectrum", "method": {"name": "harmonic modes at Γ, from force constants by perturbation theory in r²SCAN", "program": "The DFT code, with our own scripts for the modes and their symmetries", "known_error": "In our tests on 8 metals, half of 23 measured Raman lines were met within 2.1%, but three were 13 to 15% off."}, "notes": ["Only a few kinds of bond are examined in naming a mode's motion, so it may also stretch others.", "The lines' areas aren't calculated.", "The k-points can move a metal's low modes far: in our tests a denser mesh raised one by half in one metal, and made a large imaginary one real in another.", "The remaining notes are on the crystal's structure and ground state.", "r²SCAN puts the magnetic metals Cr, Fe and Co too low in energy beside many of their compounds, so one that has been made can seem unstable, most of all where that element is among its competing phases."], "caution": "Some of these results are doubtful; see the notes after them.", "values": {"lines_allowed_by_symmetry": 30, "strongest_line_cm-1": null, "strongest_line_percent_of_area": null, "strongest_line_efficiency_1e-9_per_cm_per_sr": null, "total_efficiency_1e-9_per_cm_per_sr": null, "lines": [{"frequency_cm-1": 110, "symmetry": "Ag", "kinetic_energy_and_motion": "Al 44%, Si 34%, Fe 23%"}, {"frequency_cm-1": 113, "symmetry": "B1g", "kinetic_energy_and_motion": "Si 40%, Al 36%, Fe 24%"}, {"frequency_cm-1": 176, "symmetry": "B3g", "kinetic_energy_and_motion": "Si 85%"}, {"frequency_cm-1": 195, "symmetry": "B1g", "kinetic_energy_and_motion": "Si 50%, Al 31%, Fe 19%"}, {"frequency_cm-1": 200, "symmetry": "B2g", "kinetic_energy_and_motion": "Al 52%, Si 48%"}, {"frequency_cm-1": 202, "symmetry": "Ag", "kinetic_energy_and_motion": "Al 49%, Si 29%, Fe 22%"}, {"frequency_cm-1": 216, "symmetry": "B2g", "kinetic_energy_and_motion": "Si 52%, Al 36%"}, {"frequency_cm-1": 219, "symmetry": "B3g", "kinetic_energy_and_motion": "Al 59%, Si 25%, Fe 16%"}, {"frequency_cm-1": 230, "symmetry": "B1g", "kinetic_energy_and_motion": "Al 60%, Si 34%; stretches Al–Si"}, {"frequency_cm-1": 247, "symmetry": "B3g", "kinetic_energy_and_motion": "Al 87%; stretches Al–Si"}, {"frequency_cm-1": 256, "symmetry": "Ag", "kinetic_energy_and_motion": "Si 50%, Fe 28%, Al 22%"}, {"frequency_cm-1": 258, "symmetry": "B3g", "kinetic_energy_and_motion": "Fe 80%, Si 16%"}, {"frequency_cm-1": 258, "symmetry": "B2g", "kinetic_energy_and_motion": "Fe 78%, Al 15%"}, {"frequency_cm-1": 259, "symmetry": "B1g", "kinetic_energy_and_motion": "Fe 55%, Al 24%, Si 21%"}, {"frequency_cm-1": 266, "symmetry": "B3g", "kinetic_energy_and_motion": "Al 62%, Si 34%"}, {"frequency_cm-1": 269, "symmetry": "B1g", "kinetic_energy_and_motion": "Al 37%, Fe 34%, Si 29%"}, {"frequency_cm-1": 287, "symmetry": "B2g", "kinetic_energy_and_motion": "Al 51%, Si 49%"}, {"frequency_cm-1": 289, "symmetry": "B3g", "kinetic_energy_and_motion": "Si 62%, Al 36%"}, {"frequency_cm-1": 306, "symmetry": "B1g", "kinetic_energy_and_motion": "Al 52%, Fe 40%"}, {"frequency_cm-1": 312, "symmetry": "Ag", "kinetic_energy_and_motion": "Si 56%, Al 38%; stretches Fe–Si and Al–Si"}, {"frequency_cm-1": 324, "symmetry": "B2g", "kinetic_energy_and_motion": "Si 68%, Al 23%"}, {"frequency_cm-1": 329, "symmetry": "Ag", "kinetic_energy_and_motion": "Si 46%, Al 36%, Fe 18%; stretches Fe–Si and Al–Si"}, {"frequency_cm-1": 333, "symmetry": "B3g", "kinetic_energy_and_motion": "Al 44%, Si 28%, Fe 28%"}, {"frequency_cm-1": 339, "symmetry": "B1g", "kinetic_energy_and_motion": "Si 58%, Al 22%, Fe 20%; stretches Fe–Si and Al–Si"}, {"frequency_cm-1": 354, "symmetry": "B2g", "kinetic_energy_and_motion": "Al 54%, Si 46%"}, {"frequency_cm-1": 354, "symmetry": "Ag", "kinetic_energy_and_motion": "Al 70%, Si 27%; stretches Al–Si"}, {"frequency_cm-1": 358, "symmetry": "B3g", "kinetic_energy_and_motion": "Fe 55%, Si 40%; stretches Fe–Si and Al–Si"}, {"frequency_cm-1": 369, "symmetry": "B2g", "kinetic_energy_and_motion": "Al 69%, Si 30%; stretches Al–Si"}, {"frequency_cm-1": 379, "symmetry": "B1g", "kinetic_energy_and_motion": "Si 60%, Al 39%; stretches Al–Si"}, {"frequency_cm-1": 397, "symmetry": "Ag", "kinetic_energy_and_motion": "Si 58%, Al 42%; stretches Al–Si"}], "optical_modes_by_where_symmetry_allows_them": {"Raman": "7Ag + 8B1g + 7B2g + 8B3g", "infrared": "10B1u + 9B2u + 10B3u", "neither Raman nor infrared": "10Au"}}, "structure": {"cell": {"a": 6.022, "b": 6.025, "c": 9.408}, "sites": [["Fe", "4c", 0, 0.0118, 0.25], ["Al", "4a", 0, 0, 0], ["Al", "8d", 0.1397, 0.3675, 0.1366], ["Si", "8d", 0.1636, 0.3275, 0.8451]], "relaxed_in": "r²SCAN", "starting_structure": "a calculated one from the Materials Project"}, "ground_state": {"method": "r²SCAN", "program": "dft", "energy_above_hull_meV_per_atom": 16, "magnetic_order": "none"}, "notes_on_the_results": {"notes": ["In r²SCAN the crystal has no gap, so any laser would be in resonance.", "A separate calculation of its harmonic spectrum, by frozen waves, found no imaginary mode at its own wavevectors."]}, "run_times": {"this_property": ["r²SCAN DFPT Γ-point phonons with their ground state (24 atoms, 280 k-points): 45 min on 16 vCPUs (AMD EPYC)."]}}